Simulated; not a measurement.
{"formula": "CuCoMnTe3", "space_group": "P2_1/m", "property": "electric field gradients and quadrupole couplings", "method": {"name": "r²SCAN+rVV10", "program": "dft", "known_error": "In our tests on 74 crystals, none a known magnet or with a U, 83 quadrupole couplings lay typically 10% from the measured ones, but small ones can be far off, and in four salts with nearly degenerate d orbitals Fe's Mössbauer splittings were mostly 1.6 to 3 times too large."}, "notes": ["The gradients are for atoms at rest. Vzz is the tensor's principal value of largest size. A coupling is the size of eQVzz/h, for the isotope's tabulated quadrupole moment Q (Stone, IAEA, INDC(NDS)-0833, 2021). A site's number counts its element's sites in the structure's order.", "Spin–orbit coupling is left out, which can move the gradients at and beside Te. In our tests it moved some heavy elements' by next to nothing, and Bi's in Bi₂Se₃ by over half.", "The gradients are those of the magnetic state, whose order, uneven filling of the orbitals or slight distortion can give a site a gradient or an asymmetry that the structure's symmetry forbids. Where it makes a site's atoms differ, the largest is given. An NQR line leaves out the hyperfine field of that order, which would split it.", "The remaining notes are on the crystal's structure and ground state.", "r²SCAN+rVV10 can give a metal moments that are too large, or that the real one lacks, and can choose the wrong order."], "caution": "Some of these results are doubtful; see the notes after them.", "values": {"sites": {"Cu": {"Vzz_1e21_V_per_m2": 0.9, "asymmetry": 0.93, "Vzz_axis": "at 47° to its shortest bond (to Te)", "isotope": "63Cu", "quadrupole_coupling_size_MHz": 4.78, "highest_NQR_line_MHz": 2.71}, "Co": {"Vzz_1e21_V_per_m2": 3.74, "asymmetry": 0.5, "isotope": "59Co", "quadrupole_coupling_size_MHz": 38.0, "highest_NQR_line_MHz": 7.93}, "Mn": {"Vzz_1e21_V_per_m2": -1.63, "asymmetry": 0.16, "isotope": "55Mn", "quadrupole_coupling_size_MHz": 13.0, "highest_NQR_line_MHz": 3.88}, "Te1": {"Vzz_1e21_V_per_m2": 17.2, "asymmetry": 0.6}, "Te2": {"Vzz_1e21_V_per_m2": -7.34, "asymmetry": 0.08}, "Te3": {"Vzz_1e21_V_per_m2": -11.3, "asymmetry": 0.24}}}, "structure": {"cell": {"a": 7.623, "b": 3.786, "c": 10.237, "beta": 105.97}, "sites": [["Cu", "2e", 0.087, 0.25, 0.0828], ["Co", "2e", 0.5378, 0.25, 0.4319], ["Mn", "2e", 0.7212, 0.25, 0.7021], ["Te", "2e", 0.0795, 0.25, 0.8275], ["Te", "2e", 0.2284, 0.25, 0.4982], ["Te", "2e", 0.4425, 0.25, 0.1758]], "relaxed_in": "r²SCAN+rVV10", "starting_structure": "a calculated one from the Open Quantum Materials Database"}, "ground_state": {"method": "r²SCAN+rVV10", "program": "dft", "energy_above_hull_meV_per_atom": 78, "magnetic_order": "ferrimagnetic"}, "notes_on_the_results": {"notes": ["At Cu, a coarser mesh of k-points changes the gradient by 8%.", "By Löwdin's projections, Cu's d orbitals hold 9.76 electrons, and dxy + dx²−y² − (dxz + dyz)/2 − dz² is +0.04, with z along the axis of Vzz. These counts move charge from anions to cations, so they compare only between sites with like neighbours, and to about 0.03 electron. A positive imbalance makes Vzz more positive, but uneven p orbitals, which aren't counted, often outweigh it.", "At Co, Mn, Te1, Te2 and Te3, a coarser mesh of k-points may change the gradient by up to a quarter, or by 0.04 × 10²¹ V/m² where it is small.", "Where the asymmetry is near 1, Vzz's sign and axis say little."]}, "run_times": {"this_property": ["r²SCAN+rVV10 single point with electric field gradients, 2 runs (12 atoms, spin-polarised): 1.8 min (330 k-points) and 3.5 min (700 k-points) on 16 vCPUs (AMD EPYC).", "r²SCAN+rVV10 single point (12 atoms, 336 k-points, spin-polarised): 1.8 min on 16 vCPUs (AMD EPYC).", "Together these used 1.9 vCPU-hours."]}}